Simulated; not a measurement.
{"formula": "Hf2PtP2", "space_group": "P6_3/mmc", "property": "relaxed structure and formation energy", "method": {"name": "r²SCAN", "program": "our DFT code", "known_error": "On compounds other than oxides and halides in our tests, it missed measured formation enthalpies by 0.06 eV per atom and volumes by 1.6% on average. Its competing phases and elements may have used any of our builds. Put on one zero, their energies agreed within 0.13 meV per atom in nine of ten, but about one magnetic run in fifty ended in another state."}, "notes": ["A learned potential took the relaxation's first steps, and DFT finished it. No distortion of lower symmetry was looked for, except any that an order of spins or orbitals brings, so the crystal may be unstable against one.", "The values with spin–orbit coupling rest on a further run, with no atom moved. All the others leave it out. In our tests on six compounds, our DFT code and VASP differed by 0.01 eV per atom on average in the coupling's effect on the formation energy.", "The hull is built from a list of measured and predicted phases of these elements, in the same method. Most of those were relaxed by a learned potential and then loosely by DFT, which in a few left the potential's cell as it was.", "In our tests the cohesive energies of 22 transition metals missed by 0.4 eV per atom on average, and a compound carries its elements' errors in proportion.", "The states at the Fermi level are averaged over about 0.1 eV.", "A label such as P1 counts that element's sites, in the structure's order.", "The formation energy is relative to hcp Hf, fcc Pt and black P (measured enthalpies usually start from red P or else from white P, which lies higher).", "Our list of phases has no other structure of this formula, so none was compared."], "values": {"formation_energy_eV_per_atom": -1.188, "energy_above_hull_meV_per_atom": 128, "cohesive_energy_eV_per_atom": 6.22, "band_gap_eV": 0.0, "states_at_fermi_level_per_eV_per_atom": 0.2, "unenhanced_sommerfeld_coefficient_mJ_per_K2_per_mol_of_atoms": 0.47, "density_g_per_cm3": 11.84, "volume_Å3_per_atom": 17.22, "magnetic_order": "none", "formation_energy_with_spin_orbit_eV_per_atom": -1.178, "band_gap_with_spin_orbit_eV": 0.0, "states_at_fermi_level_with_spin_orbit_per_eV_per_atom": 0.2, "dimensions_of_bonding": 3, "is_polar": false, "nearest_neighbours_Å": {"Pt–P": 2.25, "Hf–P": 2.62}, "neighbours": {"Hf": "6 P (3 at 2.62 and 3 at 2.96 Å), 3 Pt at 2.96 Å and 3 Hf at 3.50 Å [HfP₆ octahedron, uneven bonds, angles 82 to 96°]", "Pt": "3 P at 2.25 Å and 6 Hf at 2.96 Å [PtP₃ trigonal plane]", "P1": "6 Hf at 2.62 Å", "P2": "3 Pt at 2.25 Å and 6 Hf at 2.96 Å"}, "shortest_distances_of_other_pairs_Å": {"Pt–Pt": 3.9}, "lowest_mixture_of_other_formulas": [{"formula": "HfP", "space_group": "P6_3/mmc", "share_of_atoms": 0.686, "formation_energy_eV_per_atom": -1.437, "structure_is_from": "the Materials Project"}, {"formula": "HfPt3", "space_group": "P6_3/mmc", "share_of_atoms": 0.229, "formation_energy_eV_per_atom": -1.15, "structure_is_from": "the Materials Project"}, {"formula": "PtP2", "space_group": "Pa-3", "share_of_atoms": 0.086, "formation_energy_eV_per_atom": -0.794, "structure_is_from": "the Materials Project"}], "energy_above_that_mixture_meV_per_atom": 128}, "structure": {"cell": {"a": 3.901, "c": 13.07}, "sites": [["Hf", "4f", "1/3", "2/3", 0.6027], ["Pt", "2b", 0, 0, 0.25], ["P", "2a", 0, 0, 0], ["P", "2c", "1/3", "2/3", 0.25]], "relaxed_in": "r²SCAN", "before_relaxation": {"source": "a calculated one from the Alexandria database", "space_group": "P6_3/mmc", "cell": {"a": 3.928, "c": 13.011}, "sites": [["Hf", "4f", "1/3", "2/3", 0.6028], ["Pt", "2b", 0, 0, 0.25], ["P", "2a", 0, 0, 0], ["P", "2c", "1/3", "2/3", 0.25]]}}, "notes_on_the_results": {"notes": ["Through its 6 P, Hf shares a face with 1 Hf, edges with 9 Hf and 3 Pt, and corners with 9 Hf (Hf–P–Hf 135 to 180°) and 3 Pt. Through its 3 P, Pt shares edges with 6 Hf, and corners with 6 Hf and 6 Pt (Pt–P–Pt 120°).", "No lower state came from starting with parallel spins.", "Its electrons could fill whole bands, but these overlap the next by at least 0.77 eV."]}, "run_times": {"relaxation_and_ground_state": ["The learned potential PET-MAD, first guess at the structure, which DFT may not use (10 atoms): 12 s on 4 vCPUs (AMD EPYC).", "Our DFT code, r²SCAN single point, 5 runs (10 atoms): from 13 s (243 k-points, light settings) to 29 s (676 k-points) on 4 vCPUs (Intel Xeon), summing to 97 s.", "Our DFT code, r²SCAN relaxation (10 atoms, 300 k-points, 4 steps): 7 s on 16 vCPUs (Intel Xeon).", "Our DFT code, r²SCAN single point with band energies, 2 runs (10 atoms, 300 k-points): 12 s (bands at 123 k-points) and 13 s (bands at 360 k-points) on 16 vCPUs (Intel Xeon).", "Our DFT code, r²SCAN single point with band energies, 2 runs (10 atoms, 300 k-points): 22 s (bands at 26 k-points) and 24 s (bands at 34 k-points) on 4 vCPUs (Intel Xeon).", "Our DFT code, r²SCAN single point with density of states (10 atoms, 192 k-points, 1,536-point k-mesh for the density of states): 19 s on 4 vCPUs (Intel Xeon).", "Our DFT code, r²SCAN+SOC single point with density of states (10 atoms, 192 k-points, 1,536-point k-mesh for the density of states): 34 s on 16 vCPUs (Intel Xeon).", "Together these used 29 vCPU-minutes."]}}